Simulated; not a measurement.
{"formula": "GeO", "space_group": "Imm2", "property": "lattice thermal conductivity", "of": {"temperature_K": 300}, "method": {"name": "harmonic phonons by finite displacements in r²SCAN+rVV10", "program": "Our DFT code for the forces and phonopy 4.13 for the interpolation, with our own scripts for the force constants and sums", "known_error": "In our tests of r²SCAN, 11 of 136 crystals with a measured structure had an imaginary mode, and in 7 crystals whose lowest mode was at 20i to 73i cm⁻¹, VASP's lay within 9 cm⁻¹ of it."}, "notes": ["Wavevectors q are in the reciprocal axes of the conventional cell. After ≡ comes the shortest equivalent one.", "The remaining notes are on the crystal's structure and ground state.", "The gap in r²SCAN+rVV10 is typically 20 to 30% too narrow, by our tests."], "caution": "The crystal's structure or ground state is in some doubt; see the notes after the results.", "structure": {"cell": {"a": 2.956, "b": 12.973, "c": 4.137}, "sites": [["Ge", "4d", 0, 0.1606, 0], ["O", "4d", 0, 0.2887, 0.244]], "relaxed_in": "r²SCAN+rVV10", "starting_structure": "a calculated one from the Alexandria database"}, "values": {"conductivity_W_per_m_K": null}, "ground_state": {"method": "r²SCAN+rVV10", "program": "our DFT code", "energy_above_hull_meV_per_atom": 265, "magnetic_order": "none"}, "notes_on_the_results": {"notes": ["No conductivity was calculated, since the Boltzmann equation needs every phonon to be real.", "There are imaginary modes at 2 of the 12 wavevectors that were calculated. The lowest calculated mode is 17i cm⁻¹ at the zone-boundary point q = (0, 0, 1) ≡ (0, 1, 0). It has 82% of its kinetic energy on Ge and 18% on O, and moves the atoms mostly along c. So the crystal would probably distort at 0 K, unless zero-point motion prevents it. Heat can make such a structure stable, which harmonic phonons can't show.", "The remaining notes are on the crystal's structure and ground state.", "Another structure of this formula, one built by analogy with a form of PbO, in space group Pca2_1, lies 95 meV per atom below the crystal."]}, "run_times": {"this_property": ["Our DFT code, r²SCAN+rVV10 single point, 33 runs: from 7 s (4 atoms, 256 k-points) to 23 s (8 atoms, 128 k-points) on 4 vCPUs (Intel Xeon), summing to 8.6 min.", "Our DFT code, r²SCAN+rVV10 single point, 38 runs (16 atoms, 64 k-points): 5 to 36 s each on 16 vCPUs, summing to 7.7 min.", "Our DFT code, r²SCAN DFPT permittivity and Born charges with their ground state (4 atoms, 240 k-points, 480-point k-mesh for the field's response in a reduced basis, 672-point k-mesh for the sum of the electric susceptibility): 3.3 min on 4 vCPUs (Intel Xeon).", "phonopy, phonon spectrum and thermal properties from given force constants (4 atoms): 1 s on 4 vCPUs (AMD EPYC).", "phonopy, phonon density of states from given force constants (4 atoms): 1 s on 4 vCPUs (AMD EPYC).", "Together these used 2.8 vCPU-hours."]}}